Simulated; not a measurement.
{"formula": "Hf4C3N", "space_group": "R-3m", "property": "orbital make-up of the electronic states", "method": {"name": "r²SCAN, with Löwdin's projections of the states", "program": "our DFT code", "known_error": "In our tests on 61 crystals, our DFT code and VASP agreed within 0.05 eV on a centre and 1 point on a share nine times in ten, but another choice of orbitals often changes a share by 10 to 60% of itself, and typically moves a centre by 0.1 eV, or by 0.3 for an early metal's d and 0.7 for a metal's p."}, "notes": ["Our DFT code projects the states on free atoms' orbitals, made orthogonal by Löwdin's method, and our own script averages over energy, so counts and shares are approximate.", "A shell's centre is the mean energy of the middle 80% of its filled states, over all its element's atoms, and its marks are the means around their 10% and 90% points. Its count includes its share of the bonds, so a formally empty shell has one too.", "What a shell has below the lowest energy that is counted, as in the 2s bands of N, O and F, is left out, so its count can be short.", "Energies are from the Fermi level, and states are counted down to −12 eV. A shell may have gaps between its marks, so its centre is a mean and needn't be a level. Weight in a distant band can pull a mark far out, and the centre too.", "Densities of states are of both spins, and are converged to about 5%, except beside narrow peaks and in dips. Those at the Fermi level are averaged over about 0.1 eV, so beside a steep edge they take in its tail.", "The rest of the states lies in shells that aren't named, such as most elements' outer s, or in no orbital, as between the atoms. Most metals' empty p shells aren't projected on, so their neighbours' counts and shares take in part of that weight.", "These states are calculated without spin–orbit coupling, which would split Hf 5d."], "values": {"filled_shells": {"Hf 5d": {"electrons_per_atom": 2.6, "centre_eV": -4.27, "lower_mark_eV": -9.7, "upper_mark_eV": -1.9}, "C 2p": {"electrons_per_atom": 3.4, "centre_eV": -3.47, "lower_mark_eV": -5.5, "upper_mark_eV": -1.9}, "N 2p": {"electrons_per_atom": 4.2, "centre_eV": -5.03, "lower_mark_eV": -6.5, "upper_mark_eV": -2.7}}, "states_at_the_fermi_level_per_eV_per_atom": 0.14, "mean_states_per_eV_per_atom_in_ranges_from_the_fermi_level": {"−1.5 to 0 eV": 0.11, "−0.3 to 0 eV": 0.11, "0 to 0.3 eV": 0.18, "0 to 1.5 eV": 0.24}, "shares_at_the_fermi_level_percent": {"Hf 5d": 63, "C 2p": 27, "N 2p": 6, "the rest": 4}, "states_at_the_fermi_level_per_eV_per_atom_of_its_element": {"Hf 5d": 0.18, "C 2p": 0.1, "N 2p": 0.062}}, "structure": {"cell": {"a": 3.266, "c": 31.946}, "sites": [["Hf", "6c", 0, 0, 0.1238], ["Hf", "6c", 0, 0, 0.3745], ["C", "3a", 0, 0, 0], ["C", "6c", 0, 0, 0.2482], ["N", "3b", 0, 0, 0.5]], "relaxed_in": "r²SCAN", "starting_structure": "a calculated one from the Materials Project"}, "ground_state": {"method": "r²SCAN", "program": "our DFT code", "energy_above_hull_meV_per_atom": 8, "magnetic_order": "none"}, "notes_on_the_results": {"notes": ["Within 1.5 eV of the Fermi level the density of states, per eV and atom and averaged over about 0.1 eV, is highest (0.32) at +1.45 eV. Within 1.5 eV of the Fermi level it is lowest (0.10) at −0.45 eV."]}, "run_times": {"this_property": ["Our DFT code, r²SCAN single point with density of states (8 atoms, 13×13×13 k-mesh, 23×23×23 k-mesh for the density of states): 40 s on 16 vCPUs (AMD EPYC)."]}}